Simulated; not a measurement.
{"formula": "BaTiRhP2", "space_group": "I-4m2", "property": "electric field gradients and quadrupole couplings", "method": {"name": "r²SCAN", "program": "dft", "known_error": "In our tests on 74 crystals, 83 quadrupole couplings of various elements lay typically 10% from the measured ones, and within 25% four times in five, though small ones can be far off."}, "notes": ["The gradients are for atoms at rest. Vzz is the tensor's principal value of largest size. A coupling is the size of eQVzz/h, for the isotope's tabulated quadrupole moment Q (Stone, IAEA, INDC(NDS)-0833, 2021)."], "caution": "Some of these results are doubtful; see the notes after them.", "structure": {"cell": {"a": 3.972, "c": 13.21}, "sites": [["Ba", "2a", 0, 0, 0], ["Ti", "2c", 0, 0.5, 0.25], ["Rh", "2d", 0, 0.5, 0.75], ["P", "4e", 0, 0, 0.3555]], "relaxed_in": "r²SCAN", "starting_structure": "a calculated one from the Alexandria database"}, "values": {"sites": {"Ba": {"Vzz_1e21_V_per_m2": -8.85, "asymmetry": 0.0, "isotope": "137Ba", "quadrupole_coupling_size_MHz": 50.5, "highest_NQR_line_MHz": 25.3}, "Ti": {"Vzz_1e21_V_per_m2": 4.27, "asymmetry": 0.0, "Vzz_axis": "along c", "isotope": "49Ti", "quadrupole_coupling_size_MHz": 25.5, "highest_NQR_line_MHz": 5.47}, "Rh": {"Vzz_1e21_V_per_m2": 4.65, "asymmetry": 0.0}, "P": {"Vzz_1e21_V_per_m2": 4.81, "asymmetry": 0.66}}}, "ground_state": {"method": "r²SCAN", "program": "dft", "energy_above_hull_meV_per_atom": 20, "magnetic_order": "none"}, "notes_on_the_results": {"notes": ["At Ba, Rh and P, a coarser mesh of k-points may change the gradient by up to a quarter, or by 0.04 × 10²¹ V/m² where it is small."]}, "run_times": {"this_property": ["r²SCAN single point with electric field gradients, 2 runs (5 atoms): 23 s (1,944 k-points) and 45 s (3,969 k-points) on 4 vCPUs (AMD EPYC)."]}}